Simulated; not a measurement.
{"formula": "BaSr5Pt3", "space_group": "P2/m", "property": "plasma frequency and Fermi velocity", "method": {"name": "r²SCAN", "program": "The DFT code and BoltzTraP2 26.3.1", "known_error": "In our tests on 28 metals, its plasma frequencies missed the measured ones by 13% in the median and were mostly too high, most of all in the magnets Fe and FeSn, at 1.7 and 2.6 times the measured."}, "notes": ["BoltzTraP2 interpolated the bands from 1650 irreducible k-points. The sums over the Fermi surface are at 300 K, without spin–orbit coupling. The plasma frequency is Drude's, unscreened. All electrons are taken to have one mean free path λ, which isn't calculated. Correlations that make electrons heavier are left out."], "values": {"plasma_frequency_eV": 1.53, "rms_fermi_velocity_1e5_m_per_s": 3.32, "resistivity_times_mean_free_path_1e-16_ohm_m2": 77.8, "lowest_plasma_frequency_eV": 1.24, "highest_plasma_frequency_eV": 1.65, "resistivity_times_mean_free_path_along_best_axis_1e-16_ohm_m2": 57.5, "resistivity_times_mean_free_path_along_worst_axis_1e-16_ohm_m2": 121}, "structure": {"cell": {"a": 7.146, "b": 4.494, "c": 21.662, "beta": 90.68}, "sites": [["Ba", "2m", 0.2758, 0, 0.2268], ["Sr", "2m", 0.2757, 0, 0.8943], ["Sr", "2m", 0.2908, 0, 0.5626], ["Sr", "2n", 0.2066, 0.5, 0.3988], ["Sr", "2n", 0.2237, 0.5, 0.0574], ["Sr", "2n", 0.2266, 0.5, 0.7258], ["Pt", "1a", 0, 0, 0], ["Pt", "1h", 0.5, 0.5, 0.5], ["Pt", "2m", 0.0071, 0, 0.6656], ["Pt", "2n", 0.4964, 0.5, 0.8355]], "relaxed_in": "r²SCAN", "starting_structure": "a calculated one from the Alexandria database"}, "ground_state": {"method": "r²SCAN", "program": "dft", "energy_above_hull_meV_per_atom": 11, "magnetic_order": "none"}, "notes_on_the_results": {"notes": ["The plasma frequency is 1.24 eV at 6° from [101] and 1.65 across that direction, with a root mean square of 1.53. On their own k-mesh, these sums have 0.31 states per eV and atom at the Fermi level.", "The resistivity times λ is 57.5 × 10⁻¹⁶ Ω m² at 17° from a, 77.7 along b and 121 at 17° from the normal to the ab plane, with a harmonic mean of 77.8."]}, "run_times": {"this_property": ["r²SCAN single point with band energies, 10 runs (18 atoms, 70 k-points): from 25 s (bands at 40 k-points) to 2.2 min (bands at 825 k-points) on 16 vCPUs (AMD EPYC), summing to 12 min.", "BoltzTraP2, band interpolation and Boltzmann transport, 5 runs (18 atoms): from 3 s (10 bands, 40 irreducible k-points) to 14 s (10 bands, 1,650 irreducible k-points) on 4 vCPUs (AMD EPYC), summing to 28 s.", "Together these used 3.2 vCPU-hours."]}}